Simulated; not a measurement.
{"formula": "AcSbS", "space_group": "P4/nmm", "property": "Mössbauer parameters", "of": {"nucleus": "121Sb"}, "method": {"name": "r²SCAN+rVV10", "program": "dft", "known_error": "These runs use's own PAW data, which differ from the ground state's."}, "notes": ["The parameters are for atoms at rest. Velocities are for the γ ray of 37.13 keV. The coupling is eQVzz, for the ground level's tabulated quadrupole moment Q of −543 mb (Stone, IAEA, INDC(NDS)-0833, 2021).", "Spin–orbit coupling is left out, which can move the gradients at and beside Sb. In our tests it moved some heavy elements' by next to nothing, and Bi's in Bi₂Se₃ by over half."], "structure": {"origin_choice": 2, "cell": {"a": 4.266, "c": 9.377}, "sites": [["Ac", "2c", 0.25, 0.25, 0.3047], ["Sb", "2a", 0.75, 0.25, 0], ["S", "2c", 0.25, 0.25, 0.6272]], "relaxed_in": "r²SCAN+rVV10", "starting_structure": "a guess, made by putting other elements into another crystal's structure, and relaxing or resizing it with learned potentials"}, "values": {"sites": {"Sb": {"isomer_shift_mm_per_s": -1.02, "quadrupole_coupling_mm_per_s": 20.66, "Vzz_1e21_V_per_m2": -47.1, "asymmetry": 0, "Vzz_axis": "along c"}}}, "ground_state": {"method": "r²SCAN+rVV10", "program": "dft", "energy_above_hull_meV_per_atom": 0, "magnetic_order": "none"}, "notes_on_the_results": {"notes": ["By Löwdin's projections in the DFT code, Sb's valence shell holds 1.60 s and 3.34 p electrons, of which the p orbital along the axis of Vzz holds 1.40 electrons, and the two across it 0.97 each on average. These counts move charge from anions to cations, so they compare only between sites with like neighbours, and to about 0.03 electron. In our tests such counts followed large changes of a gradient, but not always those of about 10%. In a few test crystals an s electron was worth about −19 mm/s of shift, and a p electron +1.", "The isomer shift is against InSb, from the density at the nucleus by a straight line that is fitted to the measured shifts of 16 sites. How well it ranks similar crystals hasn't been tested."]}, "run_times": {"this_property": ["r²SCAN+rVV10 single point with electric field gradients (6 atoms, 2,352 k-points): 56 s on 4 vCPUs (Intel Xeon).", "r²SCAN+rVV10 single point with electric field gradients on a coarser k-mesh as a check (6 atoms, 1,152 k-points): 24 s on 4 vCPUs (Intel Xeon).", "r²SCAN+rVV10 single point (6 atoms, 216 k-points): 43 s on 4 vCPUs (Intel Xeon).", "Together these used 8.2 vCPU-minutes."]}}